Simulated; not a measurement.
{"formula": "Ge", "space_group": "Fd-3m", "property": "relaxed structure and ground state", "method": {"name": "vdW-DF2", "program": "VASP 6.6.1", "in_general": "The crystal is relaxed with density functional theory in VASP, a plane-wave PAW code, using vdW-DF2, a nonlocal van der Waals functional, with spin. DFT starts from a learned potential's guess (PET-MAD or PET-OMat) where that lies near the starting structure, and from the starting structure too where the guess goes far. A few collinear magnetic orders are tried wherever a moment survives, and the relaxation keeps the starting symmetry unless such an order lowers it. All this is at 0 K, for perfectly ordered crystals, without zero-point energy, spin–orbit coupling or a Hubbard U. VASP gives the energies, forces and stresses, and our own optimiser moves the atoms and the cell, with the stress corrected for the finite cutoff."}, "values": {"volume_Å3_per_atom": 26.48, "density_g_per_cm3": 4.56, "formation_energy_eV_per_atom": 0.0, "band_gap_eV": 0.0, "magnetic_order": "none"}, "structure": {"origin_choice": 2, "cell": {"a": 5.961}, "sites": [["Ge", "8a", 0.125, 0.125, 0.125]], "relaxed_in": "vdW-DF2", "starting_structure": "a measured one from the Crystallography Open Database", "before_relaxation": {"space_group": "Fd-3m", "origin_choice": 2, "cell": {"a": 5.658}, "sites": [["Ge", "8a", 0.125, 0.125, 0.125]]}}, "measured": ["Measured at 298 K: a = 5.658 Å (Hom et al., Journal of Applied Crystallography, 1975; COD 9011999). The relaxed volume is 16.9% larger."], "notes_on_the_results": {"notes": ["Relaxed Ge: space group Fd-3m, 2 atoms in the primitive cell, 26.48 Å³ per atom, 4.56 g/cm³", "Neighbours: Ge has 4 Ge at 2.58 Å [tetrahedron].", "Formation energy: 0.000 eV per atom, from Ge (space group Fd-3m).", "Magnetism: no moments survive from a start with parallel spins.", "Band gap (vdW-DF2): none, as the valence and conduction bands overlap, by at least 0.36 eV. The density of states at the Fermi level, averaged over about 0.1 eV, is 0.08 per eV per atom."]}, "run_times": {"this_calculation": ["VASP, vdW-DF2 single point (2 atoms, 5×5×5 k-mesh, spin-polarised, light settings): 2.5 min on 16 vCPUs (Intel Xeon).", "The learned potential PET-OMat, finite-difference Hessian to precondition DFT's relaxation, 2 runs (2 atoms): 5 to 8 s each on 4 vCPUs (Intel Xeon).", "VASP, vdW-DF2 relaxation, 2 runs (2 atoms, 3 steps): 37 s (13×13×13 k-mesh) and 47 s (1,024 k-points) on 16 vCPUs.", "VASP, vdW-DF2 single point with band energies (2 atoms, 1,024 k-points, bands at 330 k-points): 46 s on 16 vCPUs (AMD EPYC).", "Together these used 76 vCPU-minutes."]}}